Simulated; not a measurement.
{"material": "amorphous Al₂Ti₂O₇ on InAs", "family": "amorphous insulators on silicon, germanium and other cubic channels", "design": {"channel": "InAs", "host": "Ti", "guest": "Al", "share": 0.5, "nitrogen": 0}, "what": "one periodic stack of amorphous Al₂Ti₂O₇ and InAs(001), with two interfaces", "formula": "Al30In48Ti30As40O117", "method": "A stack is periodic, with two abrupt interfaces on InAs(001), and has no native oxide, interlayer, hydrogen or fixed charge. Both of the channel's faces end in In. The insulator has just enough extra anions to take the electrons of the faces' cut bonds. The insulator was melted and quenched between the faces by the learned potential PET-MAD, with every mass set to 25 u, under restraints that keep the channel whole, its back bonds free of anions, the anions apart and the film unpolarised. Then r²SCAN relaxed it for up to about eight steps at one k-point, with the channel's inner planes held, and lined up the two sides by the potentials at their atoms. The insulator's edges are medians over 6 cells of the glass alone, which PET-MAD quenched and r²SCAN relaxed. They are from PBE0 with 1/ε∞ of exact exchange, in one snapshot of PET-MAD's zero-point and 300 K vibrations. The channel's edges are HSE06's at r²SCAN's lattice, with the valence edge raised as spin–orbit coupling raises r²SCAN's. The code is our DFT code, but for the channel's lattice and spin–orbit shift and the glass's ε∞, which are VASP's.", "check_against_measurements": {"summary": "This method failed its check, against internal photoemission from one group on 12 channels and photoemission from seven groups on silicon. Between channels, a change in the insulator's conduction edge over the channel's valence edge was 0.68 eV off (root mean square), where 0.5 was allowed and predicting no change gives 0.70. A change of insulator was 0.69 eV off for electrons, against 0.64, and 0.87 for holes, against 0.92. Without silica, both were about twice as far off as predicting no change. Against internal photoemission, the conduction edges of insulators other than silica lay 0.5 eV too low on silicon, on average, and 0.5 eV too high on germanium. Barriers for holes were 0.7 eV too high on average, and Al₂O₃'s and HfO₂'s on silicon 0.9 to 2.3 eV too high. Nine of the alloy channels weren't compared, SiGe among them. The channel's gap, which the barrier for electrons subtracts, is unchecked, as are the density, the permittivity and the bonds.", "properties": {}}, "caveats": ["The potential feels no long-range field, and it sets where the ions near the interface end up, and so the interface's dipole. Melting eight pairs again in r²SCAN moved their mean barriers by up to 0.7 eV, and the standard errors leave that out.", "A stack has a gap if r²SCAN gives it over 0.3 eV at its one k-point. The others are averaged in, and the mean is unsound if they are the majority.", "By our own rule, a cell is partly crystallised if its cations' strongest Bragg peak is over half a perfect crystal's. Glassy ones have 0.15 to 0.4 of it, and some lie between.", "The hybrid's gaps of these glasses can miss those of real films by about 2 eV either way. Silica's is 9.9 eV against a measured 8.9 (Afanas'ev and Stesmans, 2000)."], "against_photoemission": "This very pair wasn't compared. In the check's Al₂O₃ on InAs, the insulator's conduction edge over the channel's valence edge is 0.26 eV above one group's measured value, and the barrier for holes is 0.80 eV above what follows from that group's gap of the insulator. This design may miss by another amount.", "this_stack": {"electron_barrier_ev": 2.481, "hole_barrier_ev": 2.844, "r2scan_gap_at_one_k_point_ev": 1.28}, "mean_of_all_stacks": {"electron_barrier_ev": 2.378, "hole_barrier_ev": 2.954, "percent_with_a_gap": 100.0}, "partly_crystallised": false, "strongest_bragg_peak_of_the_cations": 0.133, "mean_atom_of_the_channel_faces": {"bonds_to_insulator_anions": 2.438, "bonds_to_insulator_cations": 0.688, "bonds_along_the_face": 0.0, "share_with_under_four_bonds": 0.0}, "largest_force_left_ev_angstrom": 0.044, "quench_ps": 13.8, "structure_from_learned_potential": {"lattice_angstrom": [[12.219, 0.0, 0.0], [0.0, 12.219, 0.0], [0.0, 0.0, 32.723]], "sites_fractional": [["In", 0.0003, 0.9962, 0.4624], ["In", 0.2704, 0.3068, 0.4587], ["In", 0.0042, 0.5436, 0.4747], ["In", 0.2834, 0.751, 0.4492], ["In", 0.5019, 0.0223, 0.4621], ["In", 0.7549, 0.2058, 0.4817], ["In", 0.521, 0.4984, 0.4767], ["In", 0.7191, 0.7427, 0.4604], ["As", 0.1117, 0.4031, 0.4216], ["As", 0.3728, 0.1467, 0.4192], ["As", 0.1323, 0.8738, 0.4168], ["As", 0.4018, 0.6054, 0.4157], ["As", 0.6406, 0.3631, 0.4299], ["As", 0.8779, 0.1296, 0.4201], ["As", 0.6189, 0.8866, 0.4148], ["As", 0.8683, 0.6294, 0.4215], ["In", 0.0038, 0.2569, 0.3743], ["In", 0.254, 0.0064, 0.3733], ["In", 0.9994, 0.751, 0.3734], ["In", 0.2523, 0.5033, 0.372], ["In", 0.5115, 0.2617, 0.3745], ["In", 0.7554, 0.0046, 0.3723], ["In", 0.5023, 0.7518, 0.3708], ["In", 0.7469, 0.4926, 0.376], ["As", 0.125, 0.125, 0.3267], ["As", 0.375, 0.375, 0.3267], ["As", 0.125, 0.625, 0.3267], ["As", 0.375, 0.875, 0.3267], ["As", 0.625, 0.125, 0.3267], ["As", 0.875, 0.375, 0.3267], ["As", 0.625, 0.625, 0.3267], ["As", 0.875, 0.875, 0.3267], ["In", 0.0, 0.0, 0.2801], ["In", 0.25, 0.25, 0.2801], ["In", 0.0, 0.5, 0.2801], ["In", 0.25, 0.75, 0.2801], ["In", 0.5, 0.0, 0.2801], ["In", 0.75, 0.25, 0.2801], ["In", 0.5, 0.5, 0.2801], ["In", 0.75, 0.75, 0.2801], ["As", 0.125, 0.375, 0.2334], ["As", 0.375, 0.125, 0.2334], ["As", 0.125, 0.875, 0.2334], ["As", 0.375, 0.625, 0.2334], ["As", 0.625, 0.375, 0.2334], ["As", 0.875, 0.125, 0.2334], ["As", 0.625, 0.875, 0.2334], ["As", 0.875, 0.625, 0.2334], ["In", 0.0, 0.25, 0.1867], ["In", 0.25, 0.0, 0.1867], ["In", 0.0, 0.75, 0.1867], ["In", 0.25, 0.5, 0.1867], ["In", 0.5, 0.25, 0.1867], ["In", 0.75, 0.0, 0.1867], ["In", 0.5, 0.75, 0.1867], ["In", 0.75, 0.5, 0.1867], ["As", 0.125, 0.125, 0.14], ["As", 0.375, 0.375, 0.14], ["As", 0.125, 0.625, 0.14], ["As", 0.375, 0.875, 0.14], ["As", 0.625, 0.125, 0.14], ["As", 0.875, 0.375, 0.14], ["As", 0.625, 0.625, 0.14], ["As", 0.875, 0.875, 0.14], ["In", 0.0121, 0.9911, 0.0942], ["In", 0.2505, 0.2485, 0.094], ["In", 0.9924, 0.5072, 0.0935], ["In", 0.2519, 0.7502, 0.0922], ["In", 0.5008, 0.9989, 0.0912], ["In", 0.7464, 0.2516, 0.0934], ["In", 0.4968, 0.5042, 0.0916], ["In", 0.7515, 0.7449, 0.0951], ["As", 0.1308, 0.3881, 0.0505], ["As", 0.3618, 0.1174, 0.0452], ["As", 0.1204, 0.8636, 0.0404], ["As", 0.3679, 0.6261, 0.0418], ["As", 0.6205, 0.3758, 0.045], ["As", 0.8876, 0.1247, 0.0542], ["As", 0.6262, 0.8617, 0.0493], ["As", 0.8601, 0.6194, 0.0442], ["In", 0.9995, 0.2653, 0.0117], ["In", 0.2697, 0.9647, 0.9951], ["In", 0.9719, 0.7505, 0.9952], ["In", 0.2065, 0.5311, 0.9967], ["In", 0.4596, 0.2743, 0.006], ["In", 0.77, 0.9847, 0.0139], ["In", 0.5039, 0.7446, 0.9965], ["In", 0.7616, 0.4721, 0.9928], ["O", 0.9299, 0.2986, 0.8914], ["O", 0.5844, 0.8546, 0.7579], ["Al", 0.2771, 0.0741, 0.7136], ["Al", 0.1531, 0.9537, 0.5807], ["O", 0.3158, 0.6756, 0.8657], ["Ti", 0.272, 0.8423, 0.7511], ["Ti", 0.38, 0.8739, 0.5247], ["O", 0.7305, 0.2893, 0.6594], ["Ti", 0.0491, 0.1344, 0.6585], ["Al", 0.9979, 0.3922, 0.6401], ["O", 0.2375, 0.2867, 0.5226], ["Ti", 0.5793, 0.345, 0.9149], ["O", 0.7108, 0.6796, 0.6952], ["O", 0.1378, 0.5912, 0.8234], ["O", 0.0033, 0.1834, 0.7071], ["O", 0.368, 0.8231, 0.7982], ["O", 0.4446, 0.0229, 0.5259], ["O", 0.9673, 0.7294, 0.927], ["O", 0.5272, 0.3963, 0.5336], ["O", 0.0259, 0.213, 0.9505], ["O", 0.9406, 0.1495, 0.7842], ["O", 0.1007, 0.6745, 0.4942], ["O", 0.8485, 0.1556, 0.6077], ["Al", 0.7946, 0.1832, 0.7734], ["Al", 0.4825, 0.1354, 0.7059], ["O", 0.1887, 0.7609, 0.9411], ["O", 0.3173, 0.4503, 0.5847], ["O", 0.1943, 0.3519, 0.9147], ["Ti", 0.9362, 0.8665, 0.6905], ["Al", 0.7954, 0.373, 0.6966], ["O", 0.4363, 0.8153, 0.646], ["O", 0.7891, 0.8673, 0.7204], ["Al", 0.6065, 0.5797, 0.7057], ["O", 0.0457, 0.5765, 0.9768], ["Ti", 0.92, 0.0836, 0.5711], ["O", 0.1535, 0.7937, 0.7845], ["O", 0.4151, 0.2239, 0.5659], ["O", 0.2396, 0.8896, 0.5416], ["O", 0.9177, 0.4213, 0.6818], ["O", 0.435, 0.9082, 0.9895], ["O", 0.9179, 0.8656, 0.4899], ["Ti", 0.068, 0.1772, 0.8156], ["O", 0.6451, 0.869, 0.6564], ["O", 0.3966, 0.8793, 0.4693], ["Ti", 0.1515, 0.9906, 0.8682], ["O", 0.2126, 0.0866, 0.5706], ["Ti", 0.7033, 0.9937, 0.6991], ["Al", 0.3496, 0.9358, 0.6478], ["O", 0.6486, 0.7454, 0.5942], ["Ti", 0.2283, 0.5463, 0.6154], ["Ti", 0.0806, 0.271, 0.9014], ["O", 0.82, 0.5588, 0.9384], ["Al", 0.9464, 0.0712, 0.732], ["O", 0.5123, 0.6932, 0.8198], ["O", 0.7472, 0.7303, 0.7928], ["O", 0.0563, 0.7837, 0.6808], ["O", 0.7806, 0.9037, 0.8908], ["O", 0.0822, 0.3226, 0.8374], ["Ti", 0.4961, 0.0995, 0.5718], ["O", 0.9271, 0.8344, 0.8231], ["O", 0.2234, 0.89, 0.6223], ["Al", 0.6004, 0.9956, 0.7825], ["Al", 0.0803, 0.8064, 0.9121], ["O", 0.3673, 0.4207, 0.4906], ["O", 0.8752, 0.8947, 0.9755], ["O", 0.2661, 0.8626, 0.6943], ["O", 0.1858, 0.1701, 0.7866], ["O", 0.8628, 0.336, 0.9798], ["O", 0.6686, 0.1294, 0.7945], ["O", 0.9966, 0.2185, 0.5482], ["O", 0.5282, 0.229, 0.9469], ["Al", 0.912, 0.337, 0.5484], ["O", 0.9932, 0.9369, 0.7464], ["O", 0.6695, 0.1138, 0.9936], ["O", 0.5916, 0.6452, 0.7542], ["O", 0.4878, 0.8068, 0.5555], ["O", 0.8468, 0.9337, 0.5679], ["O", 0.1815, 0.0886, 0.6763], ["O", 0.4427, 0.9961, 0.6085], ["O", 0.8273, 0.0899, 0.9349], ["Al", 0.4859, 0.7477, 0.77], ["Ti", 0.6471, 0.1229, 0.9413], ["Ti", 0.6398, 0.3684, 0.5673], ["O", 0.718, 0.4997, 0.5573], ["O", 0.578, 0.3145, 0.8559], ["O", 0.9419, 0.4602, 0.5225], ["O", 0.3125, 0.7226, 0.5125], ["O", 0.7998, 0.0863, 0.7317], ["Ti", 0.7471, 0.7278, 0.6419], ["Al", 0.9641, 0.5837, 0.9317], ["O", 0.6284, 0.6908, 0.9549], ["O", 0.4921, 0.9063, 0.8739], ["Ti", 0.8639, 0.2414, 0.9341], ["O", 0.3793, 0.2403, 0.8251], ["O", 0.4261, 0.3802, 0.9002], ["Ti", 0.791, 0.8211, 0.8398], ["O", 0.6629, 0.449, 0.6991], ["O", 0.113, 0.0896, 0.4937], ["O", 0.4668, 0.0279, 0.8016], ["O", 0.1151, 0.4794, 0.6341], ["Al", 0.4377, 0.6007, 0.8507], ["O", 0.6936, 0.4924, 0.8064], ["O", 0.6991, 0.8325, 0.5164], ["O", 0.1472, 0.8236, 0.8637], ["O", 0.9121, 0.4114, 0.5953], ["Ti", 0.1447, 0.1726, 0.5365], ["O", 0.7957, 0.3203, 0.7486], ["Ti", 0.1744, 0.7345, 0.5361], ["Al", 0.6643, 0.2035, 0.8414], ["Al", 0.2976, 0.6887, 0.9209], ["O", 0.1749, 0.6388, 0.5779], ["O", 0.6475, 0.1025, 0.8775], ["Al", 0.7179, 0.18, 0.6254], ["O", 0.6461, 0.0717, 0.4937], ["O", 0.8777, 0.6772, 0.5449], ["O", 0.6758, 0.9237, 0.8257], ["O", 0.0347, 0.0298, 0.6], ["O", 0.3026, 0.9781, 0.9301], ["O", 0.5151, 0.2532, 0.6817], ["Al", 0.4049, 0.9282, 0.8328], ["Ti", 0.0526, 0.4792, 0.839], ["O", 0.8401, 0.081, 0.5194], ["O", 0.6271, 0.9849, 0.5749], ["O", 0.074, 0.0028, 0.822], ["O", 0.2651, 0.9881, 0.7572], ["Ti", 0.9205, 0.8192, 0.5417], ["O", 0.4182, 0.7595, 0.9345], ["O", 0.0608, 0.8363, 0.5608], ["Ti", 0.6531, 0.6297, 0.8205], ["O", 0.6231, 0.2026, 0.5849], ["Al", 0.1836, 0.7891, 0.6591], ["O", 0.1161, 0.1405, 0.8742], ["O", 0.5831, 0.406, 0.6149], ["O", 0.6026, 0.6456, 0.4987], ["Ti", 0.8476, 0.5461, 0.573], ["Al", 0.4382, 0.3579, 0.8459], ["O", 0.7863, 0.2726, 0.8244], ["Ti", 0.3696, 0.3583, 0.546], ["Al", 0.6086, 0.7353, 0.5416], ["Al", 0.035, 0.8843, 0.793], ["O", 0.2663, 0.6648, 0.6547], ["O", 0.9293, 0.4759, 0.807], ["O", 0.0544, 0.2615, 0.6327], ["O", 0.6845, 0.07, 0.6553], ["O", 0.492, 0.5959, 0.6762], ["O", 0.8622, 0.8115, 0.6447], ["O", 0.7746, 0.3015, 0.5343], ["O", 0.3404, 0.3762, 0.983], ["O", 0.2892, 0.5527, 0.9385], ["O", 0.5884, 0.9788, 0.9334], ["Ti", 0.4367, 0.912, 0.932], ["O", 0.7381, 0.6881, 0.8667], ["O", 0.5847, 0.0476, 0.7283], ["Al", 0.2014, 0.7172, 0.8317], ["O", 0.5685, 0.5748, 0.8758], ["O", 0.3918, 0.0382, 0.6829], ["O", 0.9458, 0.0055, 0.6763], ["O", 0.3712, 0.165, 0.7417], ["Al", 0.5976, 0.3542, 0.6641], ["O", 0.4067, 0.4819, 0.8257], ["Al", 0.3987, 0.6998, 0.6779], ["Al", 0.3163, 0.4106, 0.9324], ["Al", 0.8836, 0.9546, 0.926], ["Ti", 0.6767, 0.6072, 0.9166], ["Ti", 0.337, 0.129, 0.796], ["Ti", 0.8061, 0.402, 0.7976], ["Ti", 0.723, 0.9781, 0.5325], ["Al", 0.6361, 0.9593, 0.8789], ["O", 0.6287, 0.4645, 0.9421], ["O", 0.3837, 0.7322, 0.7316], ["O", 0.8101, 0.6045, 0.622], ["O", 0.028, 0.9439, 0.9103], ["O", 0.7148, 0.2674, 0.9197], ["O", 0.2878, 0.009, 0.8436], ["Al", 0.6976, 0.7645, 0.742], ["O", 0.0155, 0.5154, 0.8892], ["Ti", 0.5582, 0.8697, 0.613]]}, "structure_after_r2scan": {"lattice_angstrom": [[12.219, 0.0, 0.0], [0.0, 12.219, 0.0], [0.0, 0.0, 32.723]], "sites_fractional": [["In", 0.996, 0.9948, 0.4655], ["In", 0.2643, 0.2973, 0.4611], ["In", 0.0032, 0.5416, 0.4746], ["In", 0.2789, 0.7469, 0.4508], ["In", 0.5018, 0.0153, 0.4632], ["In", 0.7512, 0.2055, 0.4821], ["In", 0.5177, 0.4968, 0.4786], ["In", 0.7247, 0.7412, 0.4623], ["As", 0.111, 0.399, 0.4226], ["As", 0.3717, 0.1424, 0.4208], ["As", 0.131, 0.8758, 0.4191], ["As", 0.4001, 0.6037, 0.417], ["As", 0.638, 0.3626, 0.4306], ["As", 0.8789, 0.1298, 0.4212], ["As", 0.6226, 0.8838, 0.416], ["As", 0.8688, 0.6283, 0.4213], ["In", 0.0031, 0.2555, 0.3745], ["In", 0.2533, 0.0048, 0.3739], ["In", 0.0004, 0.7524, 0.3741], ["In", 0.2511, 0.5014, 0.373], ["In", 0.509, 0.2597, 0.3757], ["In", 0.7562, 0.0046, 0.373], ["In", 0.5018, 0.7512, 0.3722], ["In", 0.7456, 0.4913, 0.3767], ["As", 0.125, 0.125, 0.3267], ["As", 0.375, 0.375, 0.3267], ["As", 0.125, 0.625, 0.3267], ["As", 0.375, 0.875, 0.3267], ["As", 0.625, 0.125, 0.3267], ["As", 0.875, 0.375, 0.3267], ["As", 0.625, 0.625, 0.3267], ["As", 0.875, 0.875, 0.3267], ["In", 0.0, 0.0, 0.2801], ["In", 0.25, 0.25, 0.2801], ["In", 0.0, 0.5, 0.2801], ["In", 0.25, 0.75, 0.2801], ["In", 0.5, 0.0, 0.2801], ["In", 0.75, 0.25, 0.2801], ["In", 0.5, 0.5, 0.2801], ["In", 0.75, 0.75, 0.2801], ["As", 0.125, 0.375, 0.2334], ["As", 0.375, 0.125, 0.2334], ["As", 0.125, 0.875, 0.2334], ["As", 0.375, 0.625, 0.2334], ["As", 0.625, 0.375, 0.2334], ["As", 0.875, 0.125, 0.2334], ["As", 0.625, 0.875, 0.2334], ["As", 0.875, 0.625, 0.2334], ["In", 0.0, 0.25, 0.1867], ["In", 0.25, 0.0, 0.1867], ["In", 0.0, 0.75, 0.1867], ["In", 0.25, 0.5, 0.1867], ["In", 0.5, 0.25, 0.1867], ["In", 0.75, 0.0, 0.1867], ["In", 0.5, 0.75, 0.1867], ["In", 0.75, 0.5, 0.1867], ["As", 0.125, 0.125, 0.14], ["As", 0.375, 0.375, 0.14], ["As", 0.125, 0.625, 0.14], ["As", 0.375, 0.875, 0.14], ["As", 0.625, 0.125, 0.14], ["As", 0.875, 0.375, 0.14], ["As", 0.625, 0.625, 0.14], ["As", 0.875, 0.875, 0.14], ["In", 0.0119, 0.9906, 0.094], ["In", 0.2514, 0.2467, 0.0934], ["In", 0.9927, 0.5066, 0.0933], ["In", 0.2524, 0.7494, 0.0913], ["In", 0.4996, 0.9993, 0.0907], ["In", 0.7465, 0.2507, 0.0931], ["In", 0.4971, 0.5037, 0.0911], ["In", 0.7507, 0.7452, 0.0942], ["As", 0.1325, 0.3885, 0.0506], ["As", 0.3573, 0.1123, 0.0435], ["As", 0.1167, 0.8598, 0.0399], ["As", 0.3689, 0.6254, 0.0407], ["As", 0.6191, 0.3729, 0.0446], ["As", 0.8876, 0.1239, 0.0536], ["As", 0.6259, 0.8639, 0.0482], ["As", 0.8562, 0.6133, 0.0442], ["In", 0.9986, 0.2675, 0.0121], ["In", 0.2615, 0.959, 0.9924], ["In", 0.9702, 0.7406, 0.9953], ["In", 0.2089, 0.527, 0.9955], ["In", 0.4585, 0.27, 0.0061], ["In", 0.7727, 0.9838, 0.0124], ["In", 0.505, 0.7469, 0.9957], ["In", 0.7589, 0.4658, 0.9916], ["O", 0.9278, 0.2739, 0.8899], ["O", 0.5926, 0.8508, 0.7566], ["Al", 0.2794, 0.0652, 0.7139], ["Al", 0.1579, 0.9488, 0.58], ["O", 0.318, 0.6715, 0.8647], ["Ti", 0.2756, 0.835, 0.7512], ["Ti", 0.3823, 0.864, 0.5252], ["O", 0.7313, 0.2811, 0.6595], ["Ti", 0.0532, 0.1308, 0.6585], ["Al", 0.9983, 0.3881, 0.6398], ["O", 0.2348, 0.2706, 0.5245], ["Ti", 0.5798, 0.3385, 0.9146], ["O", 0.7201, 0.6724, 0.695], ["O", 0.1343, 0.5825, 0.8276], ["O", 0.0039, 0.1773, 0.7067], ["O", 0.3783, 0.8216, 0.7957], ["O", 0.4464, 0.0134, 0.5269], ["O", 0.9698, 0.7188, 0.9264], ["O", 0.525, 0.3969, 0.535], ["O", 0.0269, 0.2108, 0.9518], ["O", 0.9438, 0.1411, 0.7845], ["O", 0.1041, 0.6706, 0.4939], ["O", 0.8495, 0.148, 0.6066], ["Al", 0.7986, 0.1745, 0.7734], ["Al", 0.4839, 0.1291, 0.7064], ["O", 0.1907, 0.7535, 0.9425], ["O", 0.3155, 0.4431, 0.5854], ["O", 0.1954, 0.3459, 0.9156], ["Ti", 0.941, 0.8594, 0.6905], ["Al", 0.7975, 0.364, 0.6965], ["O", 0.4371, 0.81, 0.6459], ["O", 0.7962, 0.86, 0.7204], ["Al", 0.6134, 0.5746, 0.7047], ["O", 0.0457, 0.5674, 0.9769], ["Ti", 0.9231, 0.0861, 0.5681], ["O", 0.1582, 0.787, 0.7866], ["O", 0.4196, 0.2191, 0.5653], ["O", 0.2411, 0.883, 0.5409], ["O", 0.9197, 0.4131, 0.6821], ["O", 0.427, 0.908, 0.9874], ["O", 0.913, 0.8589, 0.4893], ["Ti", 0.0691, 0.1654, 0.8172], ["O", 0.6462, 0.8621, 0.6581], ["O", 0.3973, 0.8717, 0.4699], ["Ti", 0.161, 0.9848, 0.8717], ["O", 0.233, 0.0781, 0.5752], ["Ti", 0.7037, 0.9846, 0.6993], ["Al", 0.3502, 0.9303, 0.6477], ["O", 0.6533, 0.7425, 0.595], ["Ti", 0.2289, 0.5405, 0.6155], ["Ti", 0.0818, 0.2641, 0.9022], ["O", 0.8186, 0.5544, 0.9384], ["Al", 0.9505, 0.0628, 0.7317], ["O", 0.5155, 0.6863, 0.8181], ["O", 0.753, 0.7241, 0.7927], ["O", 0.058, 0.773, 0.6808], ["O", 0.781, 0.8963, 0.8915], ["O", 0.0833, 0.3129, 0.8393], ["Ti", 0.4977, 0.0926, 0.572], ["O", 0.9313, 0.8285, 0.8242], ["O", 0.2237, 0.8828, 0.6224], ["Al", 0.6041, 0.9905, 0.7826], ["Al", 0.0818, 0.799, 0.9133], ["O", 0.3648, 0.41, 0.4915], ["O", 0.8746, 0.8846, 0.9759], ["O", 0.2651, 0.8578, 0.6947], ["O", 0.1859, 0.1625, 0.7878], ["O", 0.8625, 0.3322, 0.9789], ["O", 0.6743, 0.1211, 0.7954], ["O", 0.9947, 0.2227, 0.5482], ["O", 0.5253, 0.2229, 0.9466], ["Al", 0.9097, 0.3377, 0.5485], ["O", 0.9998, 0.931, 0.7474], ["O", 0.667, 0.1112, 0.9939], ["O", 0.5976, 0.6417, 0.753], ["O", 0.4901, 0.8005, 0.5575], ["O", 0.8505, 0.9329, 0.5667], ["O", 0.1859, 0.0859, 0.6762], ["O", 0.4454, 0.9901, 0.6095], ["O", 0.8282, 0.0792, 0.9374], ["Al", 0.4922, 0.7444, 0.7683], ["Ti", 0.6428, 0.1175, 0.9417], ["Ti", 0.6387, 0.3654, 0.5683], ["O", 0.7162, 0.4982, 0.5594], ["O", 0.5792, 0.306, 0.8557], ["O", 0.9382, 0.4622, 0.5231], ["O", 0.3156, 0.7142, 0.5138], ["O", 0.8037, 0.0762, 0.7321], ["Ti", 0.7528, 0.7255, 0.6418], ["Al", 0.9633, 0.5735, 0.9321], ["O", 0.6273, 0.6851, 0.9546], ["O", 0.4927, 0.9012, 0.8735], ["Ti", 0.864, 0.2299, 0.9347], ["O", 0.3795, 0.2348, 0.8252], ["O", 0.4273, 0.3747, 0.8995], ["Ti", 0.7939, 0.8152, 0.84], ["O", 0.6669, 0.442, 0.6996], ["O", 0.0976, 0.0611, 0.5097], ["O", 0.4709, 0.0251, 0.8017], ["O", 0.1151, 0.4761, 0.6348], ["Al", 0.4396, 0.5955, 0.8495], ["O", 0.6947, 0.4857, 0.8066], ["O", 0.6957, 0.8325, 0.5172], ["O", 0.15, 0.8171, 0.8655], ["O", 0.9116, 0.41, 0.5957], ["Ti", 0.1457, 0.1601, 0.5459], ["O", 0.7978, 0.3104, 0.7484], ["Ti", 0.1758, 0.7293, 0.5366], ["Al", 0.6675, 0.196, 0.842], ["Al", 0.2992, 0.6837, 0.9203], ["O", 0.1736, 0.6343, 0.5787], ["O", 0.6502, 0.0949, 0.8782], ["Al", 0.7197, 0.1719, 0.6252], ["O", 0.6439, 0.0713, 0.4962], ["O", 0.8723, 0.6763, 0.5434], ["O", 0.6766, 0.9156, 0.8263], ["O", 0.0443, 0.0373, 0.596], ["O", 0.2921, 0.969, 0.9258], ["O", 0.5154, 0.2479, 0.6831], ["Al", 0.4087, 0.924, 0.8317], ["Ti", 0.0503, 0.4668, 0.8404], ["O", 0.8402, 0.0794, 0.5179], ["O", 0.6292, 0.9804, 0.5767], ["O", 0.0775, 0.997, 0.8252], ["O", 0.267, 0.9811, 0.7579], ["Ti", 0.9217, 0.8164, 0.5416], ["O", 0.419, 0.7567, 0.9335], ["O", 0.062, 0.8318, 0.5611], ["Ti", 0.6566, 0.6246, 0.8199], ["O", 0.6236, 0.1972, 0.5858], ["Al", 0.1855, 0.7811, 0.6592], ["O", 0.1235, 0.133, 0.8768], ["O", 0.5829, 0.4007, 0.6162], ["O", 0.6052, 0.6429, 0.4996], ["Ti", 0.8477, 0.545, 0.5726], ["Al", 0.4403, 0.3523, 0.8453], ["O", 0.7882, 0.2666, 0.8247], ["Ti", 0.3686, 0.3508, 0.5464], ["Al", 0.6108, 0.7311, 0.5427], ["Al", 0.04, 0.8808, 0.7947], ["O", 0.2701, 0.658, 0.6549], ["O", 0.9295, 0.4664, 0.807], ["O", 0.0579, 0.2581, 0.632], ["O", 0.6872, 0.0637, 0.6564], ["O", 0.4996, 0.5922, 0.6751], ["O", 0.8656, 0.8133, 0.6438], ["O", 0.7724, 0.3006, 0.5351], ["O", 0.3425, 0.3746, 0.9827], ["O", 0.2912, 0.5479, 0.9372], ["O", 0.5859, 0.9719, 0.9338], ["Ti", 0.4321, 0.9085, 0.9302], ["O", 0.7399, 0.6821, 0.8663], ["O", 0.5876, 0.0444, 0.7289], ["Al", 0.198, 0.7088, 0.8333], ["O", 0.5685, 0.5711, 0.8756], ["O", 0.395, 0.0293, 0.684], ["O", 0.9545, 0.9984, 0.676], ["O", 0.3713, 0.1586, 0.7419], ["Al", 0.5992, 0.3471, 0.665], ["O", 0.4089, 0.4763, 0.8249], ["Al", 0.403, 0.6927, 0.677], ["Al", 0.3181, 0.4057, 0.9318], ["Al", 0.8848, 0.9452, 0.9267], ["Ti", 0.6761, 0.6023, 0.9161], ["Ti", 0.3382, 0.123, 0.7961], ["Ti", 0.8061, 0.3938, 0.7972], ["Ti", 0.7231, 0.9763, 0.5334], ["Al", 0.6376, 0.9516, 0.8796], ["O", 0.6288, 0.4578, 0.9417], ["O", 0.3887, 0.7277, 0.7304], ["O", 0.82, 0.6048, 0.6222], ["O", 0.0296, 0.9359, 0.9125], ["O", 0.7139, 0.2596, 0.9205], ["O", 0.2911, 0.0029, 0.8427], ["Al", 0.7047, 0.7579, 0.7415], ["O", 0.009, 0.4932, 0.8913], ["Ti", 0.5597, 0.8651, 0.6138]]}, "definitions": "The barrier for holes is the channel's valence edge less the insulator's, and that for electrons is the insulator's conduction edge less the channel's. By our own rule, the glass's valence edge passes over one filled level for every 20 anions, which in oxides usually puts it 0.2 to 0.7 eV under the highest, and with nitrogen can put it further. Its conduction edge passes over up to as many empty levels that are spread over fewer than ten atoms.", "run_times": ["r²SCAN and HSE06 on the channel's crystal in our DFT code (8 atoms): 52 s on 16 vCPUs (AMD EPYC).", "melt, quench and vibrations of the glass with PET-MAD, 6 runs (110 atoms): 818 to 1,363 s each on 4 vCPUs (Intel Xeon).", "r²SCAN relaxation of the glass in our DFT code, 6 runs (110 atoms): 114 to 442 s each on 16 vCPUs (AMD EPYC, Intel Xeon).", "levels of the glass in our DFT code, once with HSE06 and twice with dielectric-dependent PBE0, 6 runs (110 atoms): 258 to 387 s each on 16 vCPUs (AMD EPYC, Intel Xeon).", "melt and quench of the insulator on the channel with PET-MAD, 10 runs (265 atoms): 647 to 1,801 s each on 16 vCPUs (AMD EPYC, Intel Xeon).", "r²SCAN relaxation of the stack in our DFT code, 10 runs (265 atoms): 311 to 1,133 s each on 16 vCPUs (AMD EPYC, Intel Xeon)."]}